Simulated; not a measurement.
{"property": "binding of a point defect to a dislocation", "host": "SiC", "host_structure": "4H", "dislocation": "basal 90° Shockley partial", "burgers_vector": "1/3⟨1-100⟩, 1.78 Å long", "line": "⟨11-20⟩", "glide_plane": "(0001)", "core": "C core", "form": "glide set, with the single-period reconstruction, which in r²SCAN lies 0.08 eV/Å above the lowest form found", "defect": "N in place of C", "series": ["Substitutes for C, and its vacancy, at the basal 90° Shockley partial (C core; single period) in 4H-SiC, by defect", "N in place of C at the dislocations of 4H-SiC, by dislocation"], "definition": "The defect's energy in the perfect crystal less that at its best place found at the core, each over the same cell without it, so that a positive value means attraction. The defect is defined by the atoms added and removed, and may take any shape. The main value has the Fermi level at the middle of each method's own gap, and on each side the charge that HSE06 makes stable there, among those found. The cores' own bands keep their filling.", "cell": "A periodic cell of 896 atoms, 12.3 Å long along the line, has two straight dislocations of opposite sign, joined by a ribbon of single Shockley stacking fault. Each lies 19 Å from the nearest other, and the cell was strained to cancel its mean stress, except along the line. The two cores are chemically unlike. One dislocation takes the defect.", "method": "Plane-wave PAW DFT in our DFT code, at 0 K, with no vibrations or spin–orbit coupling. Every run has a cutoff of 330 eV (the middle of its fade, and below the program's default for many elements) and Gaussian smearing of 0.01 eV. r²SCAN relaxed the structures, at its own lattice. The values in HSE06 and a dielectric-dependent r²SCAN hybrid (15.1% exact exchange, which is 1/ε∞ in r²SCAN) are single points on those. Each supercell's energy follows our DFT code's search for lower electronic states, magnetic ones included. The reference is a perfect supercell of 896 atoms with the same length along the line. Forces are under 0.02 eV/Å, at the k-point (¼, ¼, ¼). Charged cells have Kumagai and Oba's correction, with r²SCAN's static permittivity (a mean of 10.0), and the two cells are aligned by the potential at the atoms farthest from the cores. A charge counts only where our own test finds its carriers bound to the defect, and not spread through the cell or along a core. A carrier that only a hybrid's own relaxation would trap is missed.", "search": "At the core the learned potential PET-MAD made 57 relaxations, from unlike sites and from random leaps. At each charge of the main search another learned potential relaxed 34 starts. DFT relaxed 18 structures: the lowest of those and some sites picked for their strain or bonding, and at other charges its own lowest and some with a bond opened. The perfect crystal was searched likewise, with 10 in DFT.", "known_errors": "This kind of calculation missed its small check against measurements. In Si, r²SCAN binds neutral O 44% and neutral B 90% more strongly than measured, and neutral Au 53% more weakly, though measurements average over sites. A weaker check of sites, mostly against images of nitride alloys, passed with 9 of 10: in eight cases in GaN, AlN and diamond (four from one experiment) r²SCAN puts the solute on the observed side of the core, as its size alone would, and in GaN it picks the dislocation that gathers more Al, but not the one that gathers more Mg. Binding energies in other hosts, and the charge levels, are unchecked. In 15 repeats, a cell with 1.8 times the atoms changed r²SCAN's binding by 0.025 eV (3%) on average, and by up to 0.08 eV (20%) for a charged dopant in GaAs. In 5, a longer line changed it by 0.016 eV (1%) on average. In 29 random cases, two searches from different seeds, one twice as wide and neither with exchanges of atoms, gave main values within 0.05 eV in 25. For a vacancy and an interstitial in SiC they differed by 0.6 and 0.7 eV (19 and 66%). In 6 cases the energy at some charge differed by over 0.1 eV, so the other charges and the levels are less sure. On 67 bindings in 14 semiconductors, r²SCAN in VASP differed by 0.024 eV (2%) on average, and at most by 0.18 eV (43%), for Cu in InP. That leaves out five in which VASP ended in another spin state, and those in which it gave no value. In 58 tests of r²SCAN, PBEsol and RPBE on small cells, these settings gave forces within 0.5% of those at 600 eV with the default cores.", "doubts": ["Some of these results are doubtful; see the notes after them."], "charge": {"at_the_core": 1, "in_the_perfect_crystal": 1}, "binding_energy_eV": {"r²SCAN": 0.53, "HSE06": 0.55, "dielectric-dependent r²SCAN hybrid": 0.55}, "by_charge": {"+1": {"r²SCAN at the core": "4 Si at 1.82–1.92 Å, 0.0 μB", "r²SCAN in the perfect crystal": "4 Si at 1.91–1.92 Å, 0.0 μB", "binding_eV": {"r²SCAN": 0.53, "HSE06": 0.55}}, "0": {"r²SCAN at the core": "3 Si at 1.75–1.77 Å, 1.0 μB", "r²SCAN in the perfect crystal": "leaves electrons in a band"}, "−1": {"r²SCAN at the core": "3 Si at 1.72–1.76 Å, 0.0 μB", "r²SCAN in the perfect crystal": "3 Si at 1.79–1.80 Å, 0.0 μB, and metastable, as freeing carriers to a band gains 0.61 eV"}, "−3": {"r²SCAN at the core": "changes the other dislocation's bonds, probably by passing carriers to it", "r²SCAN in the perfect crystal": "leaves electrons in a band"}}, "charge_levels": {"about": "Transitions between the charges that count, in eV above the perfect crystal's valence edge, so with no shallow, hydrogen-like ones. HSE06 has only the charges that r²SCAN makes stable in or near its gap, at the core or in the crystal. The core's are given only within the window in which the clean core stays neutral, as judged by the clean array's bands and by opening a bond to trap two carriers.", "r²SCAN": {"crystal's_gap": 2.61, "in_the_perfect_crystal": "none found", "window": [0.51, 2.07], "at_the_core": {"+1/0": 0.98}, "binding_eV_with_the_Fermi_level_at_the_window's_ends": [0.53, 2.2]}, "HSE06": {"crystal's_gap": 3.14, "in_the_perfect_crystal": "none found", "window": [0.51, 2.61], "at_the_core": {"+1/0": 1.64}, "binding_eV_with_the_Fermi_level_at_the_window's_ends": [0.55, 2.28]}}, "structures_in_r²SCAN": {"about": "Of the main states. Atoms are given in Å from the guest, with z along the line, and at the core y normal to (0001). The crystal's nearest neighbours are 1.89 Å apart. A Löwdin charge depends on its basis, and suits only a comparison of the two places.", "clean_core": {"period_ang": 3.08, "in_6.16_ang_of_line": {"rings_of_3_4_5_or_7_atoms": {"5": 2, "7": 6}, "atoms_without_their_four_usual_neighbours": {"C bonded to 1 C and 3 Si": 4}}, "shortest_and_longest_bonds_ang": {"Si–C": [1.82, 1.99], "C–C": [1.72, 1.72]}, "least_and_greatest_bond_angle_deg": [96, 134]}, "at_the_core": {"ang_from_the_core's_middle": 2.7, "side": "the extra half-plane's (compressed)", "clean_site's_Voronoi_volume_percent_over_the_crystal's": -7.2, "clean_site's_neighbours": {"Si": 4}, "electron's_potential_energy_at_the_clean_site_over_the_far_atoms'_eV": 0.49, "nearest_atoms": "4 Si at 1.82–1.92 Å", "ang_off_its_site": 0.03, "host_atoms_that_moved_over_0.3_bonds": 0, "Lowdin_charge_e": -0.89, "moment_added_to_the_cell_muB": 0.0, "charge_correction_eV": 0.07, "atoms": ["N 0.00 0.00 0.00", "Si -1.67 0.70 -0.21", "Si 0.78 0.69 -1.51", "Si 0.00 -1.84 -0.05", "Si 0.79 0.69 1.61", "C 0.35 2.49 -1.17", "C -2.50 0.11 1.34", "C -1.22 2.51 -0.54", "C 2.52 0.15 -1.50", "C 0.86 -2.39 1.48", "C 2.52 0.16 1.55", "C -1.76 -2.38 -0.13", "C 0.87 -2.40 -1.58", "C 0.01 0.00 -3.04", "C -2.52 0.11 -1.73", "C 0.01 0.00 3.09", "C 0.34 2.51 1.87"]}, "in_the_perfect_crystal": {"nearest_atoms": "4 Si at 1.91–1.92 Å", "ang_off_its_site": 0.0, "host_atoms_that_moved_over_0.3_bonds": 0, "Lowdin_charge_e": -0.87, "moment_added_to_the_cell_muB": 0.0, "charge_correction_eV": 0.07, "atoms": ["N 0.00 0.00 0.00", "Si 1.80 0.63 0.00", "Si -0.90 0.63 1.56", "Si -0.90 0.63 -1.56", "Si 0.00 -1.92 0.00", "C -0.88 2.50 -1.53", "C 1.76 2.50 0.00", "C -0.88 2.50 1.53", "C 2.65 0.00 1.53", "C 2.65 0.00 -1.53", "C -2.65 0.00 -1.53", "C -2.65 0.00 1.53", "C 0.01 0.00 3.06", "C 0.01 0.00 -3.06", "C -0.88 -2.50 1.53", "C 1.77 -2.50 0.00", "C -0.88 -2.50 -1.53"]}}, "notes_on_the_results": {"doubts": ["With the guest replaced by C again, the dislocation relaxed up to 0.37 eV below the clean cell in r²SCAN. In every method such a fall is taken off the binding of each state whose core has changed in that way, which the main one's hasn't. A state that is only about halfway there is unsure by the whole fall, and a level includes any difference between its two charges' falls."]}, "run_times": ["r²SCAN relaxation of the host alone in the dipole's cell, with a search for lower electronic states, in our DFT code (896 atoms): 529 s on 32 vCPUs (AMD EPYC).", "a search of a defect's sites and shapes, with the learned potential PET-MAD, 2 runs (896 atoms): 299 to 309 s each on 16 vCPUs (AMD EPYC).", "r²SCAN relaxation of the defect in the dipole's cell, with a search for lower electronic states, in our DFT code, 18 runs (896 atoms): 32 to 175 s each on one H100.", "relaxations with a learned potential, and not DFT, 8 runs (896 atoms): 9 to 22 s each on one shared H100.", "r²SCAN relaxation of the host after the guest has left, in the dipole's cell, with a search for lower electronic states, in our DFT code, 3 runs (896 atoms): 36 to 38 s each on one H100.", "HSE06 single point of the defect in the dipole's cell, with a search for lower electronic states, in our DFT code, 3 runs (896 atoms): 61 to 64 s each on one H100.", "HSE06 single point of the host alone in the dipole's cell, with a search for lower electronic states, in our DFT code (896 atoms): 61 s on one H200.", "HSE06 single point of the host after the guest has left, in the dipole's cell, with a search for lower electronic states, in our DFT code (896 atoms): 60 s on one H100.", "r²SCAN relaxation of carriers that the clean core traps, in the dipole's cell, with a search for lower electronic states, in our DFT code, 2 runs (896 atoms): 3,020 to 3,118 s each on 32 vCPUs (AMD EPYC).", "dielectric-dependent r²SCAN hybrid single point of the defect in the dipole's cell, with a search for lower electronic states, in our DFT code (896 atoms): 84 s on one H100.", "dielectric-dependent r²SCAN hybrid single point of the host alone in the dipole's cell, with a search for lower electronic states, in our DFT code (896 atoms): 83 s on one H100.", "r²SCAN relaxation of the host alone in the perfect supercell, with a search for lower electronic states, in our DFT code (896 atoms): 455 s on 32 vCPUs (AMD EPYC).", "r²SCAN relaxation of the defect in the perfect supercell, with a search for lower electronic states, in our DFT code, 8 runs (896 atoms): 507 to 2,079 s each on 32 vCPUs (AMD EPYC).", "r²SCAN relaxation of the defect in the perfect supercell, with a search for lower electronic states, in our DFT code, 2 runs (896 atoms): 33 to 34 s each on one H100.", "HSE06 single point of the defect in the perfect supercell, with a search for lower electronic states, in our DFT code, 2 runs (896 atoms): 62 to 63 s each on one H200.", "HSE06 single point of the host alone in the perfect supercell, with a search for lower electronic states, in our DFT code (896 atoms): 61 s on one H200.", "dielectric-dependent r²SCAN hybrid single point of the defect in the perfect supercell, with a search for lower electronic states, in our DFT code (896 atoms): 85 s on one H200.", "dielectric-dependent r²SCAN hybrid single point of the host alone in the perfect supercell, with a search for lower electronic states, in our DFT code (896 atoms): 88 s on one H100."]}